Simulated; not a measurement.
{"formula": "Dy2Ti2O7", "space_group": "Fd-3m", "property": "phonon spectrum", "method": {"name": "harmonic phonons by finite displacements in r²SCAN", "program": "Our DFT code for the forces and phonopy 4.13 for the interpolation, with our own scripts for the force constants and sums", "known_error": "In our tests of r²SCAN on insulators without moments, the highest optical frequency at Γ, without any longitudinal shift, was typically 1.3% from the measured one (91 crystals) and the entropy at 298 K 1.2% (62), with nine in ten within about 6 and 4%, but one soft polar mode was 30% too low."}, "notes": ["The force constants are from frozen waves at 3 distinct wavevectors, on a superlattice that is at least 14 Å across.", "The LO–TO splitting is from Born charges and ε∞ found by perturbation theory in our DFT code with r²SCAN.", "The sums over the modes are given whether or not the crystal survives to each temperature, and leave out anharmonicity and thermal expansion.", "The sums also lack the part of the 4f electrons that are held in the core.", "An instability between the calculated wavevectors could be missed, as could a weak one to a uniform strain.", "The Debye temperature is that of a Debye spectrum with the same mean frequency, and can lie far from the usual one, which rests on the sound waves.", "The dispersion's lines are in the reciprocal axes of the conventional cell, and run from Γ up to the wave that doubles the primitive cell. A point with * is interpolated, which is least sure for the lowest branches, and can make a real mode imaginary. At ζ = 0 the longitudinal modes have their shift for that direction.", "Our tests of these vibrations against measurement had no crystal with a partly filled 4f shell in the core.", "The remaining notes are on the crystal's structure and ground state.", "A real form can lie above another if it is made at high pressure or temperature. DFT can also misrank two forms, as r²SCAN puts rutile above anatase, and hcp Co above bcc.", "Dy is calculated as trivalent, with its 4f electrons held in the core, so their moment and levels are left out. Its PAW file is pslibrary's, regenerated with an added f projector that was set by agreement with VASP.", "The gap in r²SCAN is usually too narrow, but the 4f levels that are left out, above all Pr's and Tb's, can really lie inside a wide gap, and make the real one narrower still."], "structure": {"origin_choice": 2, "cell": {"a": 10.085}, "sites": [["Dy", "16c", 0, 0, 0], ["Ti", "16d", 0.5, 0.5, 0.5], ["O", "8a", 0.125, 0.125, 0.125], ["O", "48f", 0.4199, 0.125, 0.125]], "relaxed_in": "r²SCAN", "starting_structure": "a calculated one from the Materials Project"}, "values": {"has_imaginary_modes": false, "highest_frequency_cm-1": 814, "optical_frequencies_at_gamma_cm-1": [19, 19, 19, 54, 54, 54, 59, 59, 59, 69, 69, 102, 102, 102, 165, 165, 165, 182, 182, 240, 240, 240, 248, 270, 270, 270, 297, 297, 297, 313, 313, 313, 332, 332, 362, 365, 365, 365, 414, 440, 440, 440, 453, 453, 453, 477, 477, 511, 540, 540, 540, 547, 547, 547, 585, 585, 585, 587, 587, 587, 786, 786, 786], "frequencies_at_zone_boundary_cm-1": {"L": [26, 47, 47, 49, 54, 54, 63, 63, 74, 74, 97, 120, 120, 163, 184, 184, 188, 188, 205, 205, 209, 221, 224, 231, 231, 267, 283, 289, 289, 290, 296, 296, 321, 321, 329, 360, 360, 365, 370, 370, 394, 394, 401, 422, 436, 436, 463, 463, 463, 480, 481, 481, 549, 571, 579, 579, 583, 584, 584, 600, 600, 602, 698, 791, 791, 804], "X": [39, 39, 49, 49, 51, 51, 65, 65, 101, 101, 118, 118, 159, 159, 181, 181, 203, 203, 219, 219, 225, 225, 233, 233, 255, 255, 277, 277, 289, 289, 317, 317, 326, 326, 353, 353, 356, 356, 369, 369, 384, 384, 421, 421, 425, 425, 427, 427, 474, 474, 482, 482, 562, 562, 569, 569, 594, 594, 597, 597, 603, 603, 752, 752, 801, 801]}, "dispersion_cm-1": {"(ζ, 0, 0)": {"ζ = 0": [0, 0, 0, 19, 19, 19, 54, 54, 54, 59, 59, 69, 69, 78, 102, 102, 139, 165, 165, 182, 182, 231, 240, 240, 248, 270, 270, 270, 297, 297, 297, 313, 313, 313, 314, 332, 332, 362, 365, 365, 414, 436, 440, 440, 453, 453, 453, 477, 477, 511, 532, 540, 540, 547, 547, 547, 585, 585, 585, 587, 587, 587, 723, 786, 786, 786], "ζ = 1/2*": [30, 30, 32, 39, 39, 61, 61, 64, 81, 86, 112, 112, 139, 154, 157, 157, 170, 178, 178, 189, 193, 222, 222, 226, 228, 262, 262, 285, 295, 298, 310, 310, 314, 328, 335, 335, 344, 344, 353, 364, 406, 429, 433, 441, 441, 442, 445, 445, 478, 490, 497, 497, 552, 566, 566, 569, 577, 589, 589, 594, 594, 600, 726, 780, 793, 793], "ζ = 1": [39, 39, 49, 49, 51, 51, 65, 65, 101, 101, 118, 118, 159, 159, 181, 181, 203, 203, 219, 219, 225, 225, 233, 233, 255, 255, 277, 277, 289, 289, 317, 317, 326, 326, 353, 353, 356, 356, 369, 369, 384, 384, 421, 421, 425, 425, 427, 427, 474, 474, 482, 482, 562, 562, 569, 569, 594, 594, 597, 597, 603, 603, 752, 752, 801, 801]}, "(ζ, ζ, 0)": {"ζ = 0": [0, 0, 0, 19, 19, 19, 54, 54, 54, 59, 59, 69, 69, 78, 102, 102, 139, 165, 165, 182, 182, 231, 240, 240, 248, 270, 270, 270, 297, 297, 297, 313, 313, 313, 314, 332, 332, 362, 365, 365, 414, 436, 440, 440, 453, 453, 453, 477, 477, 511, 532, 540, 540, 547, 547, 547, 585, 585, 585, 587, 587, 587, 723, 786, 786, 786], "ζ = 1/2*": [30, 43, 53, 55, 55, 56, 62, 67, 85, 118, 120, 147, 151, 154, 168, 176, 176, 189, 190, 203, 210, 214, 237, 237, 247, 249, 262, 275, 281, 291, 309, 311, 318, 321, 335, 348, 354, 363, 366, 367, 385, 401, 408, 425, 431, 449, 458, 460, 471, 480, 481, 481, 549, 571, 573, 577, 585, 586, 587, 599, 601, 601, 712, 775, 792, 810], "ζ = 1": [39, 39, 49, 49, 51, 51, 65, 65, 101, 101, 118, 118, 159, 159, 181, 181, 203, 203, 219, 219, 225, 225, 233, 233, 255, 255, 277, 277, 289, 289, 317, 317, 326, 326, 353, 353, 356, 356, 369, 369, 384, 384, 421, 421, 425, 425, 427, 427, 474, 474, 482, 482, 562, 562, 569, 569, 594, 594, 597, 597, 603, 603, 752, 752, 801, 801]}, "(ζ, ζ, ζ)": {"ζ = 0": [0, 0, 0, 19, 19, 19, 54, 54, 54, 59, 59, 69, 69, 78, 102, 102, 139, 165, 165, 182, 182, 231, 240, 240, 248, 270, 270, 270, 297, 297, 297, 313, 313, 313, 314, 332, 332, 362, 365, 365, 414, 436, 440, 440, 453, 453, 453, 477, 477, 511, 532, 540, 540, 547, 547, 547, 585, 585, 585, 587, 587, 587, 723, 786, 786, 786], "ζ = 1/4*": [22, 39, 39, 43, 43, 52, 61, 61, 71, 71, 76, 113, 113, 129, 157, 157, 163, 180, 180, 187, 187, 216, 216, 231, 242, 248, 279, 279, 294, 294, 295, 315, 318, 320, 320, 349, 349, 356, 356, 363, 407, 431, 431, 433, 443, 443, 457, 467, 467, 491, 507, 507, 548, 556, 568, 568, 584, 585, 585, 593, 595, 595, 711, 789, 789, 795], "ζ = 1/2": [26, 47, 47, 49, 54, 54, 63, 63, 74, 74, 97, 120, 120, 163, 184, 184, 188, 188, 205, 205, 209, 221, 224, 231, 231, 267, 283, 289, 289, 290, 296, 296, 321, 321, 329, 360, 360, 365, 370, 370, 394, 394, 401, 422, 436, 436, 463, 463, 463, 480, 481, 481, 549, 571, 579, 579, 583, 584, 584, 600, 600, 602, 698, 791, 791, 804]}}, "density_of_states": {"bin_width_cm-1": 50, "percent_of_modes": [5, 9, 6, 9, 9, 8, 9, 8, 8, 8, 1, 12, 2, 0, 2, 3, 1]}, "mean_frequency_cm-1": 340, "mean_frequency_by_element_cm-1": {"Dy": 109, "Ti": 276, "O": 424}, "debye_temperature_of_the_mean_frequency_K": 652, "widest_gap_cm-1": 90, "branch_groups": [{"branches": 62, "range_cm-1": [0, 608], "kinetic_energy_percent": {"O": 62, "Dy": 19, "Ti": 19}}, {"branches": 4, "range_cm-1": [698, 814], "kinetic_energy_percent": {"O": 93}}], "zero_point_energy_meV_per_atom": 63.2, "vibrational_free_energy_meV_per_atom": {"50 K": 63, "100 K": 60, "200 K": 49, "298 K": 30, "600 K": -65, "1000 K": -246}, "vibrational_entropy_J_per_K_mol_atoms": {"50 K": 2.7, "100 K": 6.8, "200 K": 15.0, "298 K": 22.1, "600 K": 37.2, "1000 K": 49.4}, "isochoric_heat_capacity_J_per_K_mol_atoms": {"50 K": 3.9, "100 K": 8.4, "200 K": 15.6, "298 K": 19.4, "600 K": 23.2, "1000 K": 24.3}, "isochoric_specific_heat_at_298_K_J_per_g_K": 0.401, "mean_on_site_force_constant_N_per_m": {"Dy": 200, "Ti": 286, "O": 198}, "rms_displacement_along_one_axis_at_298_K_Å": {"Dy": 0.112, "Ti": 0.102, "O": 0.076}, "rms_displacement_along_one_axis_at_0_K_Å": {"Dy": 0.039, "Ti": 0.046, "O": 0.055}}, "ground_state": {"method": "r²SCAN", "program": "our DFT code", "energy_above_hull_meV_per_atom": 14, "magnetic_order_without_4f_moments": "none"}, "notes_on_the_results": {"notes": ["The optical frequencies at Γ are without the shift of the longitudinal modes, which takes none above the highest.", "The zone's boundary is listed only where a wave doubles the cell. The softest mode there has 100% of its kinetic energy on Dy, and moves the atoms mostly across the wavevector. Dy moves furthest.", "The remaining notes are on the crystal's structure and ground state.", "The crystal lies 14 meV per atom above another structure of this formula, one from the Materials Project in space group P2_1."]}, "run_times": {"this_property": ["Our DFT code, r²SCAN single point (22 atoms, 4×4×4 k-mesh): 11 s on 4 vCPUs (AMD EPYC).", "Our DFT code, r²SCAN single point, 19 runs: from 11 s (22 atoms, 4×4×4 k-mesh) to 27 s (44 atoms, 32 k-points) on 16 vCPUs (AMD EPYC), summing to 5.6 min.", "Our DFT code, r²SCAN DFPT permittivity and Born charges with their ground state (22 atoms, 4×4×4 k-mesh, 6×6×6 k-mesh for the field's response in a reduced basis): 2.7 min on 16 vCPUs (AMD EPYC).", "phonopy, phonon spectrum and thermal properties from given force constants (22 atoms): 3 s on 4 vCPUs (AMD EPYC).", "phonopy, phonon density of states from given force constants (22 atoms): 3 s on 4 vCPUs (AMD EPYC).", "phonopy, phonon dispersion from given force constants (22 atoms): 2 s on 4 vCPUs (AMD EPYC).", "Together these used 2.2 vCPU-hours."]}}